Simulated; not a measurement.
{"formula": "C6H18O8P2Zn", "space_group": "C2/c", "property": "spin–orbit splittings at the band edges", "method": {"name": "r²SCAN with spin–orbit coupling", "program": "dft", "known_error": "In our tests on 11 semiconductors with no atom heavier than tellurium, r²SCAN's split-off energies were typically 5% under the measured ones (in Carrier and Wei, arXiv:cond-mat/0403409), while its gaps are usually too narrow, and its spin splittings have had only one test against measurement (Sakano et al., arXiv:1205.3005)."}, "notes": ["The bands, and so the gap, were made self-consistent with spin–orbit coupling, with no atom moved.", "The crystal has an inversion, which with time reversal keeps every level twofold, so no band's spins are split.", "Coordinates of k are in the reciprocal axes of the conventional cell.", "The remaining notes are on the crystal's structure and ground state.", "The gap in r²SCAN+rVV10 is typically 20 to 30% too narrow, by our tests."], "caution": "The crystal's structure or ground state is in some doubt; see the notes after the results.", "values": {"r²SCAN_gap_without_the_coupling_eV": 6.06, "r²SCAN_gap_with_the_coupling_eV": 6.06, "valence_top_at": "near k = (0.33, 0.01, 0.22)", "conduction_bottom_at": "Γ", "valence_spin_splitting_meV": 0, "valence_spin_splitting_coefficient_α_eV_Å": 0, "conduction_spin_splitting_meV": 0, "conduction_spin_splitting_coefficient_α_eV_Å": 0}, "structure": {"cell": {"a": 19.58, "b": 8.103, "c": 8.14, "beta": 101.23}, "sites": [["Zn", "4e", 0, 0.0568, 0.25], ["H", "8f", 0.0394, 0.3169, 0.5225], ["H", "8f", 0.0844, 0.3799, 0.6942], ["H", "8f", 0.0903, 0.4694, 0.9871], ["H", "8f", 0.136, 0.2411, 0.3542], ["H", "8f", 0.1667, 0.0157, 0.1701], ["H", "8f", 0.1835, 0.3841, 0.2593], ["H", "8f", 0.2122, 0.1592, 0.0681], ["H", "8f", 0.2075, 0.2709, 0.6378], ["H", "8f", 0.2459, 0.0716, 0.438], ["C", "8f", 0.1693, 0.1459, 0.1359], ["C", "8f", 0.1806, 0.2534, 0.2929], ["C", "8f", 0.2464, 0.2052, 0.4165], ["P", "8f", 0.0904, 0.1909, 0.991], ["O", "8f", 0.0291, 0.1977, 0.0826], ["O", "8f", 0.0811, 0.0697, 0.8468], ["O", "8f", 0.0806, 0.3811, 0.5727], ["O", "8f", 0.0984, 0.3668, 0.9151]], "relaxed_in": "r²SCAN+rVV10", "starting_structure": "a measured one from the Crystallography Open Database"}, "ground_state": {"method": "r²SCAN+rVV10", "program": "dft", "energy_above_hull_meV_per_atom": 42, "magnetic_order": "none"}, "notes_on_the_results": {"notes": ["Without the coupling, neither edge is a threefold level that lies clear of the other bands, so no split-off energy is given.", "The remaining notes are on the crystal's structure and ground state.", "Its volume ends 6% smaller than in the measured structure from which it began."]}, "run_times": {"this_property": ["r²SCAN single point, 2 runs (70 atoms): 7 s (15 k-points) and 19 s (75 k-points) on 16 vCPUs (AMD EPYC).", "r²SCAN single point with band energies, 3 runs (70 atoms, 15 k-points): from 11 s (bands at 17 k-points) to 26 s (bands at 51 k-points) on 16 vCPUs (AMD EPYC), summing to 49 s.", "r²SCAN+SOC single point with band energies (70 atoms, 15 k-points, with a search for the band edges over many further k-points): 49 s on 16 vCPUs (AMD EPYC).", "Together these used 33 vCPU-minutes."]}}